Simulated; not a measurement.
{"formula": "Rb2La2USe6", "space_group": "C2/m", "property": "effective masses", "method": {"name": "r²SCAN+rVV10 without spin–orbit coupling or phonons, as the bare bands' conductivity masses, averaged over each edge's carriers at 300 K", "program": "The DFT code and BoltzTraP2 26.3.1"}, "notes": ["A carrier's mass is the harmonic mean over directions.", "The distance to the next band is the least at one k-point, among the states within 0.1 eV of the edge.", "The masses are averaged over magnetic domains.", "The moments are held in their order, which a real crystal may have lost at 300 K. Another order, even of nearly the same energy, can halve or double a heavy mass.", "Values are capped at 50 mₑ. A heavier mass is only rough, and the interpolation's noise can make it far too light.", "In reality an actinide's 5f bands are much changed by spin–orbit coupling and by correlation, which are left out, so the figures for any edge that is made of them are only a rough guide.", "The remaining notes are on the crystal's structure and ground state.", "A partly filled 5f shell has several states in r²SCAN, and a calculation can end in one that is up to 0.1 eV per atom above the lowest, with another gap and another ranking of the magnetic orders.", "The ground state's moments on uranium are the spins alone, without the orbital moments that spin–orbit coupling brings. The real moments on uranium, and their order, may be quite different, or they may vanish.", "r²SCAN puts the filled 5f levels of uranium too high and the empty ones too low, so the real gap may be much wider than r²SCAN's.", "With spin–orbit coupling a gap in r²SCAN+rVV10 is usually too narrow, so it needn't be nearer the real one than the gap without.", "r²SCAN+rVV10 can choose the wrong magnetic order, or give one to a crystal that really has none."], "caution": "Some of these results are doubtful; see the notes after them.", "values": {"electron_mass_mₑ": "over 50", "electron_masses_by_direction_mₑ": {"at 4° from a": 34, "along b": 50, "at 4° from the normal to the ab plane": "over 50"}, "electron_density_of_states_mass_mₑ": 13, "effective_density_of_conduction_states_at_300_K_per_cm3": 1.2e+21, "distance_to_the_next_conduction_band_of_its_spin_eV": 0.15, "hole_mass_mₑ": "over 50", "hole_masses_by_direction_mₑ": {"along b": 33, "at 3° from a": "over 50", "at 3° from the normal to the ab plane": "over 50"}, "hole_density_of_states_mass_mₑ": 18, "effective_density_of_valence_states_at_300_K_per_cm3": 2e+21, "distance_to_the_next_valence_band_of_its_spin_eV": 0.0}, "structure": {"cell": {"a": 7.553, "b": 13, "c": 8.362, "beta": 107.84}, "sites": [["Rb", "4g", 0, 0.1706, 0], ["La", "4h", 0, 0.3338, 0.5], ["U", "2c", 0, 0, 0.5], ["Se", "4i", 0.2477, 0, 0.3031], ["Se", "8j", 0.2256, 0.1599, 0.6974]], "relaxed_in": "r²SCAN+rVV10", "starting_structure": "a calculated one from the Alexandria database"}, "ground_state": {"method": "r²SCAN+rVV10", "program": "dft", "energy_above_hull_meV_per_atom": 35, "magnetic_order": "antiferromagnetic"}, "notes_on_the_results": {"notes": ["Electrons: 34.2 mₑ at 4° from a, 49.8 along b and 150 at 4° from the normal to the ab plane, with a harmonic mean of 53. Their density-of-states mass, with all bands and valleys, is 12.8 mₑ. At the edge's own wavevector, the next band of its spin lies 0.21 eV higher. Among the states within 0.1 eV of the edge, that vertical distance falls to about 0.15 eV.", "Holes: 32.7 mₑ along b, 52 at 3° from a and 190 at 3° from the normal to the ab plane, with a harmonic mean of 54. Their density-of-states mass, with all bands and valleys, is 18.4 mₑ. At the edge's own wavevector, the next band of its spin lies 0.03 eV lower. Among the states within 0.1 eV of the edge, that vertical distance falls to zero.", "HSE06 puts a band edge in another valley, so the masses may differ from these.", "The gap of these bands, 0.97 eV, is well under HSE06's, 2.65, so their edges may be other states than the real ones, or have other shapes.", "The magnetic cell is twice as large as the crystal's primitive cell. That folds the bands, so the next band can be the same one, brought from another wavevector.", "A check of the slopes at some points suggests that the interpolation makes the holes about 8% too heavy.", "The remaining notes are on the crystal's structure and ground state.", "In its magnetic order, a distortion strains the crystal by up to 0.2%, which is averaged out in the structure that is given.", "The ground state's band edges weren't searched for again with spin–orbit coupling, so its gap with that may be too wide."], "on_the_method": {"known_error": "We have no test on magnets or on bands as narrow as its electrons' and holes', whose masses depend strongly on the functional, and whose real carriers often hop as small polarons."}}, "run_times": {"this_property": ["r²SCAN+rVV10 single point with band energies, 5 runs (22 atoms, 60 k-points, spin-polarised): from 1.9 min (bands at 1 k-point) to 11 min (bands at 320 k-points) on 16 vCPUs, summing to 25 min.", "BoltzTraP2, band interpolation and Boltzmann transport (22 atoms, 10 bands, 70 irreducible k-points): 4 s on 4 vCPUs (Intel Xeon).", "Together these used 6.6 vCPU-hours."]}}